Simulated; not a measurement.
{"formula": "Sr2Au5Sn3", "space_group": "Ibam", "property": "orbital make-up of the electronic states", "method": {"name": "r²SCAN, with Löwdin's projections of the states", "program": "our DFT code", "known_error": "In our tests on 61 crystals, our DFT code and VASP agreed within 0.05 eV on a centre and 1 point on a share nine times in ten, but another choice of orbitals often changes a share by 10 to 60% of itself, and typically moves a centre by 0.1 eV, or by 0.3 for an early metal's d and 0.7 for a metal's p."}, "notes": ["Our DFT code projects the states on free atoms' orbitals, made orthogonal by Löwdin's method, and our own script averages over energy, so counts and shares are approximate.", "A shell's centre is the mean energy of the middle 80% of its filled states, over all its element's atoms, and its marks are the means around their 10% and 90% points. Its count includes its share of the bonds, so a formally empty shell has one too.", "Energies are from the Fermi level, and states are counted down to −12 eV, or −17 for Sn 5s and Sn 5p. A shell may have gaps between its marks, so its centre is a mean and needn't be a level. Weight in a distant band can pull a mark far out, and the centre too.", "Densities of states are of both spins, and are converged to about 5%, except beside narrow peaks and in dips. Those at the Fermi level are averaged over about 0.1 eV, so beside a steep edge they take in its tail.", "The rest of the states lies in shells that aren't named, such as most elements' outer s, or in no orbital, as between the atoms. Most metals' empty p shells aren't projected on, so their neighbours' counts and shares take in part of that weight.", "The empty d shell of Sr is projected on for the shares, and not for the counts.", "The d shell of Sr is wide enough to take in part of the neighbours' states, so its weight at the Fermi level can be too high.", "These states are calculated without spin–orbit coupling, which would split Au 5d and Sn 5p."], "structure": {"cell": {"a": 11.32, "b": 12.956, "c": 6.682}, "sites": [["Sr", "8j", 0.2331, 0.1279, 0], ["Au", "4a", 0, 0, 0.25], ["Au", "8g", 0, 0.2698, 0.25], ["Au", "8j", 0.1514, 0.3893, 0], ["Sn", "4b", 0.5, 0, 0.25], ["Sn", "8j", 0.1158, 0.8645, 0]], "relaxed_in": "r²SCAN", "starting_structure": "a calculated one from the Alexandria database"}, "values": {"filled_shells": {"Au 5d": {"electrons_per_atom": 9.7, "centre_eV": -4.77, "lower_mark_eV": -5.8, "upper_mark_eV": -3.3}, "Sn 5s": {"electrons_per_atom": 1.6, "centre_eV": -7.58, "lower_mark_eV": -9.7, "upper_mark_eV": -2.0}, "Sn 5p": {"electrons_per_atom": 3.2, "centre_eV": -3.1, "lower_mark_eV": -6.2, "upper_mark_eV": -0.4}}, "states_at_the_fermi_level_per_eV_per_atom": 0.37, "mean_states_per_eV_per_atom_in_ranges_from_the_fermi_level": {"−1.5 to 0 eV": 0.4, "−0.3 to 0 eV": 0.4, "0 to 0.3 eV": 0.4, "0 to 1.5 eV": 0.35}, "shares_at_the_fermi_level_percent": {"Sn 5p": 41, "Sr 4d": 22, "Au 5d": 12, "Sn 5s": 4, "the rest": 19}, "states_at_the_fermi_level_per_eV_per_atom_of_its_element": {"Sr 4d": 0.42, "Au 5d": 0.092, "Sn 5s": 0.055, "Sn 5p": 0.52}}, "ground_state": {"method": "r²SCAN", "program": "our DFT code", "energy_above_hull_meV_per_atom": 8, "magnetic_order": "none"}, "notes_on_the_results": {"notes": ["Within 1.5 eV of the Fermi level the density of states, per eV and atom and averaged over about 0.1 eV, is highest (0.50) at −0.45 eV. Within 1.5 eV of the Fermi level it is lowest (0.28) at +1.15 eV."]}, "run_times": {"this_property": ["Our DFT code, r²SCAN single point with density of states, 2 runs (20 atoms, 6×6×6 k-mesh, 11×11×11 k-mesh for the density of states): 98 s to 2.0 min each on 16 vCPUs (AMD EPYC).", "Of these, the runs added for the analysis of the shells (methods run: r²SCAN) used 26 vCPU-minutes.", "Of these, the runs added for the analysis of the Fermi level (methods run: r²SCAN) used 32 vCPU-minutes.", "A calculation may also rest on runs that weren't added for it."]}}